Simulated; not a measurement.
{"formula": "MgCr2Se4", "space_group": "Fd-3m", "property": "orbital make-up of the electronic states", "method": {"name": "r²SCAN, with Löwdin's projections of the states", "program": "our DFT code", "known_error": "In our tests on 61 crystals, our DFT code and VASP agreed within 0.05 eV on a centre and 1 point on a share nine times in ten, but another choice of orbitals often changes a share by 10 to 60% of itself, and typically moves a centre by 0.1 eV, or by 0.3 for an early metal's d and 0.7 for a metal's p."}, "notes": ["Our DFT code projects the states on free atoms' orbitals, made orthogonal by Löwdin's method, and our own script averages over energy, so counts and shares are approximate.", "A shell's centre is the mean energy of the middle 80% of its filled states, over all its element's atoms, and its marks are the means around their 10% and 90% points. Its count includes its share of the bonds, so a formally empty shell has one too.", "Energies are from the valence-band top, and states are counted down to −17 eV. A shell may have gaps between its marks, so its centre is a mean and needn't be a level. Weight in a distant band can pull a mark far out, and the centre too.", "The shares of the highest filled and the lowest empty state are means over any states that are degenerate with them. Those within 0.3 eV can differ, since a flatter band nearby can outweigh that state.", "The rest of the states lies in shells that aren't named, such as most elements' outer s, or in no orbital, as between the atoms. Most metals' empty p shells aren't projected on, so their neighbours' counts and shares take in part of that weight.", "These states are calculated without spin–orbit coupling, which would split Se 4p.", "The remaining notes are on the crystal's structure and ground state.", "r²SCAN can choose the wrong magnetic order, or give one to a crystal that really has none."], "caution": "The crystal's structure or ground state is in some doubt; see the notes after the results.", "structure": {"origin_choice": 2, "cell": {"a": 10.717}, "sites": [["Mg", "8a", 0.125, 0.125, 0.125], ["Cr", "16d", 0.5, 0.5, 0.5], ["Se", "32e", 0.2623, 0.2623, 0.2623]], "relaxed_in": "r²SCAN", "starting_structure": "a calculated one from the Materials Project"}, "values": {"filled_shells": {"Cr 3d": {"electrons_per_atom": 4.7, "centre_eV": -1.95, "lower_mark_eV": -4.3, "upper_mark_eV": -0.9}, "Se 4p": {"electrons_per_atom": 4.8, "centre_eV": -2.56, "lower_mark_eV": -4.4, "upper_mark_eV": -0.8}}, "shares_within_0.3_eV_of_the_valence_band_top_percent": {"Se 4p": 78, "Cr 3d": 19, "the rest": 3}, "shares_within_0.3_eV_of_the_conduction_band_bottom_percent": {"Cr 3d": 57, "Se 4p": 28, "the rest": 15}, "shares_of_the_highest_filled_state_percent": {"Se 4p": 98, "the rest": 2}, "shares_of_the_lowest_empty_state_percent": {"Cr 3d": 66, "Se 4p": 16, "the rest": 19}, "other_spins_edge_below_the_valence_band_top_eV": 0.11, "other_spins_edge_above_the_conduction_band_bottom_eV": 0.59, "top_and_bottom_have_opposite_spins": false}, "ground_state": {"method": "r²SCAN", "program": "our DFT code", "energy_above_hull_meV_per_atom": 0, "magnetic_order": "ferromagnetic"}, "notes_on_the_results": {"notes": ["The remaining notes are on the crystal's structure and ground state.", "Without a U, the gap in r²SCAN of a compound with moments on an open d shell can be several times too narrow."]}, "run_times": {"this_property": ["Our DFT code, r²SCAN single point with density of states (14 atoms, 4×4×4 k-mesh, 9×9×9 k-mesh for the density of states, spin-polarised): 22 s on 16 vCPUs (AMD EPYC)."]}}